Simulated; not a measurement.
{"formula": "Ba2IrPdN", "space_group": "P4/mmm", "property": "orbital make-up of the electronic states", "method": {"name": "r²SCAN+rVV10, with Löwdin's projections of the states", "program": "our DFT code", "known_error": "In our tests on 61 crystals, our DFT code and VASP agreed within 0.05 eV on a centre and 1 point on a share nine times in ten, but another choice of orbitals often changes a share by 10 to 60% of itself, and typically moves a centre by 0.1 eV, or by 0.3 for an early metal's d and 0.7 for a metal's p."}, "notes": ["Our DFT code projects the states on free atoms' orbitals, made orthogonal by Löwdin's method, and our own script averages over energy, so counts and shares are approximate.", "A shell's centre is the mean energy of the middle 80% of its filled states, over all its element's atoms, and its marks are the means around their 10% and 90% points. Its count includes its share of the bonds, so a formally empty shell has one too.", "What a shell has below the lowest energy that is counted, as in the 2s bands of N, O and F, is left out, so its count can be short.", "Energies are from the Fermi level, and states are counted down to −12 eV, or −17 for Ba 5p. A shell may have gaps between its marks, so its centre is a mean and needn't be a level. Weight in a distant band can pull a mark far out, and the centre too.", "Densities of states are of both spins, and are converged to about 5%, except beside narrow peaks and in dips. Those at the Fermi level are averaged over about 0.1 eV, so beside a steep edge they take in its tail.", "The rest of the states lies in shells that aren't named, such as most elements' outer s, or in no orbital, as between the atoms. Most metals' empty p shells aren't projected on, so their neighbours' counts and shares take in part of that weight.", "The empty d shell of Ba is projected on for the shares, and not for the counts.", "The d shell of Ba is wide enough to take in part of the neighbours' states, so its weight at the Fermi level can be too high.", "These states are calculated without spin–orbit coupling, which would split Ba 5p and Ir 5d."], "structure": {"cell": {"a": 5.716, "c": 3.729}, "sites": [["Ba", "2e", 0, 0.5, 0.5], ["Ir", "1a", 0, 0, 0], ["Pd", "1c", 0.5, 0.5, 0], ["N", "1b", 0, 0, 0.5]], "relaxed_in": "r²SCAN+rVV10", "starting_structure": "a calculated one from the Alexandria database"}, "values": {"filled_shells": {"Ba 5p": {"electrons_per_atom": 5.9, "centre_eV": -13.24, "lower_mark_eV": -13.8, "upper_mark_eV": -12.6}, "Ir 5d": {"electrons_per_atom": 7.7, "centre_eV": -2.62, "lower_mark_eV": -5.7, "upper_mark_eV": -1.2}, "Pd 4d": {"electrons_per_atom": 9.7, "centre_eV": -1.75, "lower_mark_eV": -2.2, "upper_mark_eV": -1.3}, "N 2p": {"electrons_per_atom": 4.2, "centre_eV": -4.69, "lower_mark_eV": -7.3, "upper_mark_eV": -1.8}}, "states_at_the_fermi_level_per_eV_per_atom": 0.46, "mean_states_per_eV_per_atom_in_ranges_from_the_fermi_level": {"−1.5 to 0 eV": 0.65, "−0.3 to 0 eV": 0.43, "0 to 0.3 eV": 0.31, "0 to 1.5 eV": 0.29}, "shares_at_the_fermi_level_percent": {"Ba 5d": 37, "Ir 5d": 22, "Pd 4d": 15, "N 2p": 9, "the rest": 17}, "states_at_the_fermi_level_per_eV_per_atom_of_its_element": {"Ba 5d": 0.43, "Ir 5d": 0.5, "Pd 4d": 0.34, "N 2p": 0.22}}, "ground_state": {"method": "r²SCAN+rVV10", "program": "our DFT code", "energy_above_hull_meV_per_atom": 41, "magnetic_order": "none"}, "notes_on_the_results": {"notes": ["Within 1.5 eV of the Fermi level the density of states, per eV and atom and averaged over about 0.1 eV, is highest (2.08) at the lower end of that range. Within 1.5 eV of the Fermi level it is lowest (0.26) at +0.30 eV."]}, "run_times": {"this_property": ["Our DFT code, r²SCAN+rVV10 single point with density of states, 2 runs (5 atoms, 360 k-points, 2,592-point k-mesh for the density of states): 38 to 42 s each on 4 vCPUs (AMD EPYC).", "Of these, the runs added for the analysis of the shells (methods run: r²SCAN+rVV10) used 2.5 vCPU-minutes.", "Of these, the runs added for the analysis of the Fermi level (methods run: r²SCAN+rVV10) used 2.8 vCPU-minutes.", "A calculation may also rest on runs that weren't added for it."]}}